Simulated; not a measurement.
{"formula": "Ba2NiPd", "space_group": "R3m", "property": "magnetic ground state among collinear orders", "method": {"name": "r²SCAN+rVV10", "program": "dft", "known_error": "On metals of V to Ni other than oxides and halides in our tests, it told rightly whether a magnet has a net moment or is an antiferromagnet in 82 of 96, made strong magnets' net moments 14% too large on average, and gave moments to 13 of 22 that have no magnetic order. Its competing phases and elements may have used any of our builds. Put on one zero, their energies agreed within 0.13 meV per atom in nine of ten, but about one magnetic run in fifty ended in another state."}, "notes": ["The moments are spins alone, and a site's is that within a sphere whose radius is about 0.4 of its atom's shortest bond.", "Moments that are too large can reverse the polarisation's sign, as they do in iron.", "In our tests, without rVV10, r²SCAN made most magnetic metals' net moments too large, a few by over half. A weak moment can be several times too large, and even a large one may not be real."], "caution": "Some of these results are doubtful; see the notes after them.", "structure": {"cell": {"a": 4.368, "c": 25.119}, "sites": [["Ba", "3a", 0, 0, 0], ["Ba", "3a", 0, 0, 0.1633], ["Ni", "3a", 0, 0, 0.4148], ["Pd", "3a", 0, 0, 0.7485]], "relaxed_in": "r²SCAN+rVV10", "starting_structure": "a calculated one from the Alexandria database"}, "values": {"magnetic_order": "ferromagnetic", "kind_of_order_is_decided_in_this_method": false, "net_moment_μB_per_formula_unit": 0.15, "magnetisation_T": 0.012, "site_moments_μB": {"Ni": 0.31, "Pd": 0.07}, "spin_polarisation_at_fermi_level_percent": -47, "list_of_orders": [{"order": "parallel spins", "energy_meV_per_magnetic_atom": 0}, {"order": "spins opposed in all of the Ni–Ni pairs at 8.73 Å", "energy_meV_per_magnetic_atom": 3.5}, {"order": "no moments", "energy_meV_per_magnetic_atom": 8.4}]}, "ground_state": {"method": "r²SCAN+rVV10", "program": "dft", "energy_above_hull_meV_per_atom": 86}, "notes_on_the_results": {"notes": ["By their coarse meshes of k-points, the list's energies can be several meV off.", "The polarisation is averaged over about 0.1 eV, and is negative since it favours the minority spin.", "The crystal's relaxation began in space group Cm with 4 atoms in the primitive cell, and ended within 0.03 Å of the higher symmetry of space group R3m.", "The magnetic order is undecided, since the lowest states are too close to rank with confidence. The values are for one of them. DFT often gives a metal weak moments that the real one lacks, so this one's may not be real.", "This is the lowest state found from five collinear starts. The list's distances and energies, per Ni, are from rougher runs with fewer k-points, on the structure relaxed from parallel spins. With the two compared states relaxed and with the full k-points, the best other state lies 1.9 meV per Ni higher."]}}